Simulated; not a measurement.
{"formula": "Zr2Pd", "space_group": "I4/mcm", "property": "orbital make-up of the electronic states", "method": {"name": "r²SCAN, with Löwdin's projections of the states", "program": "our DFT code", "known_error": "In our tests on 61 crystals, our DFT code and VASP agreed within 0.05 eV on a centre and 1 point on a share nine times in ten, but another choice of orbitals often changes a share by 10 to 60% of itself, and typically moves a centre by 0.1 eV, or by 0.3 for an early metal's d and 0.7 for a metal's p."}, "notes": ["Our DFT code projects the states on free atoms' orbitals, made orthogonal by Löwdin's method, and our own script averages over energy, so counts and shares are approximate.", "A shell's centre is the mean energy of the middle 80% of its filled states, over all its element's atoms, and its marks are the means around their 10% and 90% points. Its count includes its share of the bonds, so a formally empty shell has one too.", "Energies are from the Fermi level, and states are counted down to −12 eV, or −17 for Zr 4d. A shell may have gaps between its marks, so its centre is a mean and needn't be a level. Weight in a distant band can pull a mark far out, and the centre too.", "Densities of states are of both spins, and are converged to about 5%, except beside narrow peaks and in dips. Those at the Fermi level are averaged over about 0.1 eV, so beside a steep edge they take in its tail.", "The rest of the states lies in shells that aren't named, such as most elements' outer s, or in no orbital, as between the atoms. Most metals' empty p shells aren't projected on, so their neighbours' counts and shares take in part of that weight."], "structure": {"cell": {"a": 6.686, "c": 5.411}, "sites": [["Zr", "8h", 0.1581, 0.6581, 0], ["Pd", "4a", 0, 0, 0.25]], "relaxed_in": "r²SCAN", "starting_structure": "a guess, made by putting other elements into another crystal's structure, and relaxing or resizing it with learned potentials"}, "values": {"filled_shells": {"Zr 4d": {"electrons_per_atom": 3.0, "centre_eV": -1.45, "lower_mark_eV": -4.2, "upper_mark_eV": -0.2}, "Pd 4d": {"electrons_per_atom": 9.1, "centre_eV": -4.0, "lower_mark_eV": -5.0, "upper_mark_eV": -2.6}}, "states_at_the_fermi_level_per_eV_per_atom": 1.03, "mean_states_per_eV_per_atom_in_ranges_from_the_fermi_level": {"−1.5 to 0 eV": 1.04, "−0.3 to 0 eV": 1.35, "0 to 0.3 eV": 0.85, "0 to 1.5 eV": 0.96}, "shares_at_the_fermi_level_percent": {"Zr 4d": 76, "Pd 4d": 5, "the rest": 19}, "states_at_the_fermi_level_per_eV_per_atom_of_its_element": {"Zr 4d": 1.17, "Pd 4d": 0.16}}, "ground_state": {"method": "r²SCAN", "program": "our DFT code", "energy_above_hull_meV_per_atom": 15, "magnetic_order": "none"}, "notes_on_the_results": {"notes": ["Within 1.5 eV of the Fermi level the density of states, per eV and atom and averaged over about 0.1 eV, is highest (1.54) at −0.30 eV. Within 1.5 eV of the Fermi level it is lowest (0.48) at −1.15 eV.", "The remaining notes are on the crystal's structure and ground state.", "The crystal lies 15 meV per atom above another structure of this formula, a measured one (COD 1522408) in space group I4/mmm."]}, "run_times": {"this_property": ["Our DFT code, r²SCAN single point with density of states (6 atoms, 9×9×9 k-mesh, 16×16×16 k-mesh for the density of states): 13 s on 16 vCPUs (AMD EPYC)."]}}